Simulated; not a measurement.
{"formula": "As2Te3", "space_group": "C2/m", "property": "the elastic constants, and the bulk, shear and Young's moduli", "method": {"name": "small strains, starting from the crystal as relaxed in OFR2", "program": "VASP 6.6.1", "run_in": "OFR2", "as_run": ["VASP strained the relaxed crystal, in OFR2."], "in_general": "The cell is strained slightly along each independent direction, its atoms are relaxed, and the elastic constants are read from the stresses, in the ground state's own method and magnetic order. The moduli are Hill's means for a dense polycrystal at 0 K. They say how a perfect crystal gives at first, and nothing of when it yields or breaks. Our DFT code, VASP or ABINIT gives the forces and stresses, and our own scripts fit the constants to them. Outside our DFT code they also relax the atoms, and they correct VASP's stress for its cutoff."}, "notes": ["VASP strained the relaxed crystal, in OFR2."], "caution": "Some of these results are doubtful; see the notes after them.", "structure": {"cell": {"a": 14.463, "b": 4.013, "c": 9.876, "beta": 95.28}, "sites": [["As", "4i", 0.1188, 0, 0.4429], ["As", "4i", 0.2966, 0, 0.8583], ["Te", "4i", 0.127, 0, 0.9664], ["Te", "4i", 0.2804, 0, 0.3376], ["Te", "4i", 0.4653, 0, 0.7119]], "relaxed_in": "OFR2", "starting_structure": "a measured one from the Crystallography Open Database"}, "values": {"bulk_modulus_in_GPa": null, "shear_modulus_in_GPa": null, "Young's_modulus_in_GPa": null}, "notes_on_the_results": {"notes": ["Stiffness: no reliable result. Two cells with opposite strains lie on average 0.22 meV per atom lower than they would if their stress were linear in the strain, so the stresses give no reliable elastic constants. That happens where the atoms are about to shift off their places, and any strain of that kind tips them.", "A linear fit to the stresses all the same gives, in GPa, C₁₁ = 33.7, C₁₂ = 8.3, C₁₃ = 8.6, C₂₂ = 92.8, C₂₃ = 27.6, C₃₃ = 46.2, C₄₄ = 37.9, C₅₅ = 13.9, C₆₆ = 10.6, C₁₅ = −5.6, C₂₅ = 8.6, C₃₅ = −0.3, C₄₆ = 6.4 (atoms relaxed under strains of about 1%, x along a and y in the plane of a and b). Hill's mean of those gives a bulk modulus of 25.7 GPa and a shear modulus of 17.8 GPa. These numbers may be far off, and don't count as results."]}, "run_times": {"this_calculation": ["The learned potential PET-OMat, finite-difference Hessian to precondition DFT's relaxation, 9 runs (10 atoms): 8 to 13 s each on 4 vCPUs, summing to 88 s.", "VASP, OFR2 relaxation in a fixed cell for the elastic constants, 9 runs (10 atoms, 200 k-points): from 5.5 min (4 steps) to 20 min (21 steps) on 32 vCPUs, summing to 86 min.", "VASP, OFR2 single point for the elastic constants (10 atoms, 200 k-points): 2.9 min on 16 vCPUs (AMD EPYC).", "Together these used 47 vCPU-hours."]}}